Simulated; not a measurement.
{"formula": "NbSeS", "space_group": "P6_3mc", "property": "electric field gradients and quadrupole couplings", "method": {"name": "r²SCAN+rVV10", "program": "dft", "known_error": "In our tests on 74 crystals, none a known magnet or with a U, 83 quadrupole couplings lay typically 10% from the measured ones, but small ones can be far off, and in four salts with nearly degenerate d orbitals Fe's Mössbauer splittings were mostly 1.6 to 3 times too large."}, "notes": ["The gradients are for atoms at rest. Vzz is the tensor's principal value of largest size. A coupling is the size of eQVzz/h, for the isotope's tabulated quadrupole moment Q (Stone, IAEA, INDC(NDS)-0833, 2021).", "The remaining notes are on the crystal's structure and ground state.", "r²SCAN+rVV10 can choose the wrong magnetic order, or give one to a crystal that really has none."], "caution": "The crystal's structure or ground state is in some doubt; see the notes after the results.", "structure": {"cell": {"a": 3.404, "c": 12.483}, "sites": [["Nb", "2a", 0, 0, 0], ["Se", "2b", "1/3", "2/3", 0.1375], ["S", "2b", "1/3", "2/3", 0.8793]], "relaxed_in": "r²SCAN+rVV10", "starting_structure": "a calculated one from the Open Quantum Materials Database"}, "values": {"sites": {"Nb": {"Vzz_1e21_V_per_m2": -7.44, "asymmetry": 0.09, "Vzz_axis": "along c", "isotope": "93Nb", "quadrupole_coupling_size_MHz": 57.5, "highest_NQR_line_MHz": 9.59}, "Se": {"Vzz_1e21_V_per_m2": -8.2, "asymmetry": 0.06}, "S": {"Vzz_1e21_V_per_m2": -2.79, "asymmetry": 0.11, "isotope": "33S", "quadrupole_coupling_size_MHz": 4.68, "highest_NQR_line_MHz": 2.34}}}, "ground_state": {"method": "r²SCAN+rVV10", "program": "dft", "energy_above_hull_meV_per_atom": 10, "magnetic_order": "antiferromagnetic"}, "notes_on_the_results": {"notes": ["Among the atoms of Nb, Vzz lies along 2 different directions.", "By Löwdin's projections, Nb's d orbitals hold 4.04 electrons, and dxy + dx²−y² − (dxz + dyz)/2 − dz² is −0.02, with z along the axis of Vzz. These counts move charge from anions to cations, so they compare only between sites with like neighbours, and to about 0.03 electron. A positive imbalance makes Vzz more positive, but uneven p orbitals, which aren't counted, often outweigh it.", "The gradients are those of the magnetic state, whose order, uneven filling of the orbitals or slight distortion can give a site a gradient or an asymmetry that the structure's symmetry forbids. Where it makes a site's atoms differ, the largest is given. Vzz runs from −7.44 to −6.71 at Nb and from −2.79 to −2.12 at S. An NQR line leaves out the hyperfine field of that order, which would split it.", "The remaining notes are on the crystal's structure and ground state.", "In its magnetic order, a distortion shifts atoms by up to 0.02 Å, which is averaged out in the structure that is given.", "Calculated moments can open a gap as narrow as this crystal's in one that is really a metal, as r²SCAN's do in TaSe₂, though a real gap may also be wider."]}, "run_times": {"this_property": ["r²SCAN+rVV10 single point with electric field gradients (24 atoms, 256 k-points, spin-polarised): 4.3 min on 16 vCPUs (Intel Xeon).", "r²SCAN+rVV10 single point (24 atoms, 256 k-points, spin-polarised): 3.2 min on 16 vCPUs (Intel Xeon).", "Together these used 2.0 vCPU-hours."]}}